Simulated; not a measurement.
{"formula": "LiTaO3", "space_group": "R3m", "property": "band gap under pressure", "method": {"name": "r²SCAN, from cells of slightly less and more volume with the shape and atoms relaxed, at 0 K", "program": "dft", "known_error": "In our tests of r²SCAN on nine mostly stiff crystals without moments, the gap's dE/d ln V was on average 1.0 eV from the measured one and its dE/dP 7 meV per GPa, though a soft crystal's error per GPa can be many times that."}, "notes": ["The slopes leave out spin–orbit coupling, which can change them.", "The remaining notes are on the crystal's structure and ground state.", "In a wide-gap oxide of Ti, V, Nb, Ta, Mo or W, the gap in r²SCAN is typically 0 to 15% below the measured edge of absorption, by our tests.", "With spin–orbit coupling a gap in r²SCAN is usually too narrow, so it needn't be nearer the real one than the gap without."], "caution": "Some of these results are doubtful; see the notes after them.", "values": {"gap_slope_with_pressure_meV_per_GPa": null, "gap_slope_with_log_volume_eV": null, "least_direct_gap_slope_with_log_volume_eV": null, "hydrostatic_bulk_modulus_GPa": 170}, "measured": ["Measured on LiTaO3 (trigonal, R3c): bulk modulus 126.36 GPa (298 K, Hill average of measured adiabatic single-crystal elastic constants).", "Measured on LiTaO3 (trigonal, R3c): bulk modulus 126.36 GPa (298 K, adiabatic, Hill average of single-crystal elastic constants)."], "structure": {"cell": {"a": 5.509, "c": 7.002}, "sites": [["Li", "3a", 0, 0, 0], ["Ta", "3a", 0, 0, 0.3948], ["O", "9b", 0.1602, 0.8398, 0.1917]], "relaxed_in": "r²SCAN", "starting_structure": "a calculated one from the Alexandria database"}, "ground_state": {"method": "r²SCAN", "program": "dft", "energy_above_hull_meV_per_atom": 105, "band_gap_eV": 3.59, "band_gap_with_spin_orbit_eV": 3.47, "magnetic_order": "none"}, "notes_on_the_results": {"notes": ["With 2% less and more volume (steps of 0.02 in ln V), and the shape and atoms relaxed, the pressure changes by +3.62 and −3.20 GPa, which is a bulk modulus of 170 GPa. Each 1% of volume changes a by 0.28% and c by 0.44%.", "The r²SCAN gap changes by +15 meV when squeezed and by +6 meV when stretched. Those make no single slope. The squeezed side alone gives a dE/d ln V of −0.75 eV and the stretched side 0.28, and neither counts as a result.", "The least direct gap changes by +42 meV when squeezed and by −25 meV when stretched. Those make no single slope. The squeezed side alone gives a dE/d ln V of −2.09 eV and the stretched side −1.26, and neither counts as a result.", "The remaining notes are on the crystal's structure and ground state.", "The crystal lies 105 meV per atom above another structure of this formula, a measured one (COD 2101846) in space group R3c."]}, "run_times": {"this_property": ["r²SCAN relaxation in a fixed cell, 5 runs (5 atoms, 686 k-points): from 9 s (2 steps) to 16 s (5 steps) on 4 vCPUs (Intel Xeon), summing to 62 s.", "r²SCAN single point with band energies, 3 runs (5 atoms): from 6 s (175 k-points, bands at 70 k-points) to 7 s (128 k-points, bands at 58 k-points) on 4 vCPUs (Intel Xeon), summing to 19 s.", "Together these used 5.4 vCPU-minutes."]}}